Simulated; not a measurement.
{"material": "amorphous Hf₃₉Si₃₈Zr₂₃ oxide", "family": "amorphous high-κ oxides", "design": {"base": "Hf", "second": "Si", "second_percent": 38, "third": "Zr", "third_percent": 23, "fourth": null, "fourth_percent": 0, "nitrogen": 0}, "nominal_atomic_percent": {"Hf": 13.0, "O": 66.67, "Si": 12.67, "Zr": 7.67}, "method": "One cell of this glass, which learned potentials quenched from the melt and DFT then relaxed. One cell's values scatter about the glass's. Springs kept the hot anions from pairing. So fast a quench leaves more disorder than a real glass has, and the composition may really crystallise or unmix. VASP then calculated the cells in r²SCAN+rVV10 at one k-point, without spin. A cell counts as relaxed if no force is over 0.15 eV/Å. A learned potential proposes how the ions follow a strain or a field, and directions in which it slides are pinned. That can leave one cell's modulus a fifth too high. The moduli are Voigt's averages, an upper bound. Neighbours are counted within 1.32 times the cation's usual distance to its three nearest anions, and their means are over the cations. The mean bond length averages each kind of bond's median. The formation energy is from the elements' crystals and molecules, whose runs had their own cutoff and k-meshes, with no correction. The electrons' responses are plain r²SCAN's. The spectrum is of independent electrons on a finer mesh, with the empty bands raised by HSE06's shift. Tauc's line is fitted where α is 30,000 to 200,000 per cm, and no gap is given where it ends well below the cells' lowest transitions. The index is at 633 nm, from ε∞ in a finite field, with that spectrum's dispersion.", "check_against_measurements": {"summary": "Against measurements on dense films and bulk glasses of oxides and oxynitrides, this method's mean error, and its root-mean-square error in a change, were: density 1% low and 5% (45 cases); Young's modulus 18% low and 21% (29 cases); index 1% high and 3% (34 cases); dielectric constant κ 3% low and 37% (76 cases); Tauc gap 13% low and 23% (31 cases, and 1 with no value). Over amorphous materials of all sorts, they were 1% high and 2% for 50 bond lengths, and 1% high and 13% for 53 coordination numbers. No formation energy or thermal conductivity was compared.", "properties": {"density": {"bar": "met", "least_change_taken_as_resolved": "12%"}, "Young's modulus": {"bar": "missed, with an error in a change of 21% (23% among films), against a bar of 11% and 64% for predicting no change", "least_change_taken_as_resolved": "26%"}, "refractive index": {"bar": "missed, with an error in a change of 4.1% among films, against a bar of 3.5% and 19% for predicting no change", "least_change_taken_as_resolved": "7%"}, "dielectric constant κ": {"bar": "missed, with an error in a change of 37% (45% among films), against a bar of 15% and 90% for predicting no change", "least_change_taken_as_resolved": "57%"}, "Tauc gap": {"bar": "missed, with an error in a change of 23%, against a bar of 9% and 39% for predicting no change", "least_change_taken_as_resolved": "26%"}, "mean bond length": {"bar": "missed, with an error in a change of 2.7% among films, against a bar of 2% and 22% for predicting no change", "least_change_taken_as_resolved": "4%"}, "mean coordination number": {"bar": "missed, with an error in a change of 13% (15% among films), against a bar of 10% and 69% for predicting no change", "least_change_taken_as_resolved": "17%"}}}, "atoms_in_the_cell": {"Hf": 13, "O": 68, "Si": 13, "Zr": 8}, "density_g_per_cm3": 5.544, "youngs_modulus_gpa": 101.404, "mean_coordination": 5.176, "mean_bond_length_angstrom": 1.955, "formation_energy_ev_per_atom": -3.375, "static_dielectric_constant": 13.084, "refractive_index": 1.87, "tauc_gap_ev": 5.596, "bulk_modulus_gpa": 73.68, "shear_modulus_gpa": 39.903, "electronic_dielectric_constant": 3.411, "hse06_gap_between_levels_at_gamma_ev": 5.535, "failures": [], "structure_from_the_learned_potential": {"cubic_cell_side_angstrom": 11.122, "positions_angstrom": {"Hf": [[2.418, 3.907, 0.487], [8.725, 5.401, 10.278], [7.017, 0.236, 9.023], [3.664, 9.005, 2.36], [4.354, 9.368, 8.452], [0.575, 7.431, 0.412], [10.97, 2.34, 10.327], [1.731, 3.528, 7.612], [6.617, 8.066, 11.106], [9.008, 3.292, 7.642], [9.076, 8.453, 9.052], [1.576, 10.503, 5.388], [10.373, 5.908, 6.868]], "O": [[5.019, 10.934, 9.665], [2.025, 6.324, 4.203], [1.498, 3.244, 9.583], [9.637, 3.671, 9.635], [6.287, 6.575, 7.145], [5.991, 2.693, 2.1], [6.23, 9.321, 7.684], [1.953, 0.942, 4.166], [10.53, 7.322, 2.295], [10.551, 6.915, 5.199], [8.454, 8.005, 7.182], [0.3, 4.566, 3.386], [7.552, 9.565, 10.188], [4.855, 7.999, 9.85], [10.887, 3.855, 7.151], [9.423, 2.322, 0.645], [0.547, 9.371, 1.073], [7.986, 9.957, 3.984], [5.36, 1.261, 7.366], [0.657, 3.075, 0.981], [8.56, 6.122, 3.563], [4.268, 5.562, 5.977], [10.5, 1.468, 8.561], [10.906, 9.991, 4.446], [2.431, 7.562, 1.558], [7.596, 7.055, 9.714], [8.901, 10.481, 8.235], [6.166, 3.924, 7.139], [0.941, 0.548, 10.837], [10.284, 1.731, 3.349], [10.006, 7.071, 10.487], [1.828, 1.835, 6.528], [1.465, 5.584, 7.131], [3.179, 7.924, 7.715], [6.534, 5.066, 4.836], [1.458, 8.462, 6.056], [3.713, 3.4, 7.808], [0.349, 10.481, 7.214], [7.95, 7.4, 1.332], [7.964, 1.002, 2.256], [2.76, 4.389, 2.385], [3.563, 10.589, 6.416], [3.624, 2.248, 0.151], [8.938, 4.486, 5.7], [10.85, 9.532, 9.745], [4.165, 1.816, 5.169], [1.917, 7.881, 10.043], [8.836, 5.316, 8.131], [2.305, 9.235, 3.856], [9.479, 5.196, 1.209], [5.388, 9.451, 3.212], [8.175, 3.666, 3.176], [9.603, 10.92, 0.463], [7.069, 4.624, 11.014], [7.315, 1.064, 10.828], [6.469, 8.289, 5.288], [2.593, 10.279, 9.049], [4.221, 4.922, 11.099], [4.935, 7.721, 1.196], [7.445, 1.699, 4.527], [5.647, 2.651, 9.448], [5.919, 10.858, 5.322], [2.292, 3.706, 4.86], [10.784, 7.526, 8.061], [9.643, 0.972, 6.204], [7.825, 1.811, 8.148], [3.462, 10.429, 1.057], [1.622, 5.677, 0.058]], "Si": [[11.079, 10.387, 0.01], [2.557, 2.11, 5.081], [6.894, 8.05, 6.827], [9.08, 6.536, 2.093], [4.738, 0.542, 6.011], [7.203, 2.269, 3.055], [1.87, 4.768, 3.66], [8.065, 4.835, 4.39], [10.123, 0.241, 7.566], [5.209, 2.84, 7.922], [5.818, 5.287, 6.279], [6.464, 9.644, 4.38], [8.531, 0.976, 0.736]], "Zr": [[3.513, 6.889, 11.058], [3.226, 0.368, 10.621], [0.403, 8.08, 4.016], [10.264, 3.378, 2.327], [2.703, 6.728, 6.14], [9.146, 0.437, 4.331], [1.237, 8.801, 8.275], [5.622, 3.379, 0.177]]}}, "structure_relaxed_by_dft": {"cubic_cell_side_angstrom": 11.049, "positions_angstrom": {"Hf": [[2.414, 3.874, 0.455], [8.653, 5.369, 10.209], [6.935, 0.26, 9.014], [3.636, 8.905, 2.34], [4.318, 9.33, 8.361], [0.565, 7.381, 0.412], [10.89, 2.342, 10.272], [1.7, 3.433, 7.511], [6.538, 8.048, 11.033], [8.932, 3.276, 7.562], [8.998, 8.395, 8.984], [1.582, 10.517, 5.376], [10.312, 5.872, 6.812]], "O": [[4.959, 10.851, 9.609], [2.055, 6.319, 4.168], [1.522, 3.191, 9.499], [9.593, 3.668, 9.562], [6.25, 6.518, 7.102], [5.912, 2.685, 2.168], [6.192, 9.248, 7.597], [2.04, 0.921, 4.015], [10.451, 7.294, 2.287], [10.547, 6.889, 5.16], [8.425, 7.946, 7.09], [0.302, 4.57, 3.392], [7.492, 9.545, 10.143], [4.82, 7.963, 9.772], [10.808, 3.785, 7.056], [9.331, 2.329, 0.658], [0.513, 9.314, 1.134], [8.005, 9.844, 3.895], [5.429, 1.193, 7.289], [0.647, 3.084, 0.983], [8.47, 6.134, 3.558], [4.206, 5.489, 5.995], [10.467, 1.451, 8.529], [10.842, 10.004, 4.429], [2.384, 7.476, 1.56], [7.515, 7.031, 9.642], [8.807, 10.42, 8.182], [6.153, 3.871, 7.118], [0.916, 0.549, 10.812], [10.251, 1.726, 3.352], [9.92, 7.024, 10.412], [1.803, 1.71, 6.378], [1.459, 5.503, 7.111], [3.13, 7.863, 7.705], [6.443, 5.01, 4.796], [1.469, 8.471, 6.018], [3.682, 3.257, 7.68], [0.305, 10.423, 7.152], [7.881, 7.374, 1.313], [7.905, 1.01, 2.323], [2.763, 4.387, 2.35], [3.601, 10.494, 6.363], [3.608, 2.209, 0.219], [8.863, 4.512, 5.673], [10.751, 9.479, 9.714], [4.206, 1.804, 5.122], [1.9, 7.899, 10.006], [8.78, 5.304, 8.08], [2.302, 9.198, 3.835], [9.409, 5.175, 1.217], [5.412, 9.378, 3.088], [8.118, 3.659, 3.174], [9.495, 10.859, 0.497], [7.02, 4.546, 10.941], [7.17, 1.09, 10.863], [6.445, 8.184, 5.195], [2.547, 10.27, 8.931], [4.21, 4.856, 10.983], [4.882, 7.611, 1.19], [7.396, 1.727, 4.596], [5.563, 2.535, 9.392], [5.933, 10.743, 5.209], [2.301, 3.684, 4.829], [10.713, 7.478, 8.015], [9.534, 1.05, 6.196], [7.801, 1.832, 8.222], [3.421, 10.283, 0.997], [1.612, 5.643, 11.045]], "Si": [[10.976, 10.323, 0.06], [2.597, 2.083, 4.965], [6.859, 7.983, 6.746], [9.006, 6.523, 2.088], [4.781, 0.506, 5.928], [7.127, 2.272, 3.12], [1.883, 4.768, 3.631], [7.984, 4.836, 4.364], [10.023, 0.261, 7.527], [5.193, 2.758, 7.856], [5.762, 5.227, 6.257], [6.477, 9.53, 4.272], [8.435, 0.993, 0.787]], "Zr": [[3.485, 6.825, 10.95], [3.155, 0.373, 10.548], [0.427, 8.09, 3.966], [10.197, 3.381, 2.33], [2.666, 6.69, 6.122], [9.115, 0.43, 4.314], [1.209, 8.772, 8.224], [5.595, 3.283, 0.204]]}}, "run_times": ["melt and quench on the learned potential PET-MAD-S 1.6 (with VASP's single points, to correct its pressure), 6 runs (96 to 102 atoms): 6,240 to 8,439 s each on 4 vCPUs (AMD EPYC).", "r²SCAN+rVV10 relaxation in VASP, 6 runs (96 to 102 atoms): 288 to 3,905 s each on 16 vCPUs (AMD EPYC, Intel Xeon).", "r²SCAN response to a field in VASP, 4 runs (96 to 102 atoms): 1,458 to 2,022 s each on 16 vCPUs (AMD EPYC, Intel Xeon).", "r²SCAN+rVV10 force constants in VASP, 4 runs (96 to 102 atoms): 448 to 1,258 s each on 16 vCPUs (AMD EPYC, Intel Xeon).", "r²SCAN+rVV10 elastic constants in VASP, 6 runs (96 to 102 atoms): 893 to 2,011 s each on 16 vCPUs (AMD EPYC, Intel Xeon).", "HSE06 levels in VASP, 4 runs (96 to 102 atoms): 255 to 312 s each on 16 vCPUs (AMD EPYC).", "r²SCAN optical spectrum in VASP, 4 runs (96 to 102 atoms): 522 to 789 s each on 16 vCPUs (AMD EPYC, Intel Xeon)."]}